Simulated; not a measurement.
{"property": "core-level binding energies and their shifts (XPS)", "surface": "amorphous SiO₂ with 4.1 F per nm²", "species": "AlCl3 (aluminium trichloride), adsorbed whole. Its Al is bonded to 1 O of the surface.", "structure_from": "r²SCAN+rVV10 in our DFT code relaxed it, after a search with a learned potential. It's the lowest structure found in which the adsorbate stays whole, and its reactions, which may lead lower, weren't searched for. In that functional it lies at -0.89 eV from the clean slab and the free adsorbate.", "series": ["Core levels after adsorption of the methylaluminium chlorides on amorphous SiO₂ with 4.1 F per nm², changing the number of Cl", "Core levels after adsorption of compounds of Al on amorphous SiO₂ with 4.1 F per nm², changing the ligands", "Core levels after adsorption of AlCl3 on fluorinated SiO₂, changing its form and face", "Core levels after adsorption of AlCl3 on amorphous SiO₂, changing how the surface is ended"], "slab": "The slab was cut from a glass that the learned potential PET-MAD-S 1.6 quenched from the melt, and that r²SCAN+rVV10 relaxed to zero stress. Its lower part is held, and the cut bonds there are capped with H or OH. That potential chose which silanols to condense, and annealed the top, and r²SCAN+rVV10 then chose among several forms. F took the place of every silanol's OH, and one Si bears two. Here its cell has 54 O, 29 Si, 6 H, 6 F, Al and 3 Cl in all, on 1.45 nm², which makes 0.69 of the added species per nm². This is one patch of 1.5 nm² of one glass, whose sites differ from each other and from other patches'. It has strained small rings, and hollows about 5 Å deep. Its highest filled level lies at its back. The clean face is metastable, as a rearranged form of a slab of 95 atoms lies about 1.6 eV lower in r²SCAN+rVV10.", "definition": "A binding energy is the energy that takes one electron out of that atom's core shell, with the other electrons relaxed and the nuclei held, as in the main line of an X-ray photoelectron spectrum (XPS). It counts from the clean face's vacuum level, with the substrate's own lines held where they are on the clean face, as spectra are aligned in practice. A measured spectrum counts from the sample's Fermi level, and so lies several eV lower, so it's the distances between the lines here, the substrate's included, that compare with one. A shift is this line less the other, so that a positive one is a higher binding energy. Its initial-state part is the change in the depth of the shell's Kohn–Sham level without a hole, and its final-state part is the rest, which is negative where the hole is better screened. Satellites, multiplets and vibrations are left out.", "method": "Plane-wave PAW DFT in VASP 6.6.1, in r²SCAN, HSE06 and PBEsol, all on that one structure, with a cutoff of 450 eV, real-space projectors, Gaussian smearing of 0.05 eV, the Γ point, and the Coulomb kernel cut off across the vacuum. The PAW files are O, Si_GW, H, F, Al_GW and Cl_GW. Each energy is the difference of two self-consistent total energies, with and without the hole (ΔSCF). The hole is spherical and has no spin, and the rest of the core is frozen. The runs have no spin. The electron leaves the slab. Our own classical correction turns the thin slab, with a hole in every cell, into a thick solid with one hole. It treats the hole as a charge in a layered dielectric (after Komsa and Pasquarello, Phys. Rev. Lett. 110, 095505, 2013), whose permittivity is the slab's own answer to a field in r²SCAN. With a hole the bands' fillings are held, with few or no empty bands, so VASP's warnings of too few bands and of their order are expected. The energy is minimised until a step gains under 3 meV, or for at most 16 steps (twice, if those still gain over 30), in PBEsol from the ground state's orbitals, and then in each other functional from the last one's. That aims at the state which grows out of the ground state, though where the hole pulls an empty level down, electrons can drift into it. Charges are Bader's, from critic2, and count the hole's own. They're only a rough guide to a shift, since a hole makes its atom's basin swell, and the border between two atoms of one element moves easily. So a species' gain of Bader electrons overstates what the hole draws from the slab, most of all where its atom is bonded to the surface. A bond here is a distance within about 0.4 Å of the sum of two covalent radii.", "scale": "The calculation gives only differences, so each functional is made to match one measured line of each element, which no shift depends on: Al 2p3/2 at 72.7 eV from the Fermi level in aluminium (as given by Preobrajenski et al., 2021), with HSE06 made to match r²SCAN on AlCl3 gas instead; Cl 2p3/2 at 207.39 eV in HCl gas (as given by Beach, 1985); O 1s at 539.9 eV in H2O gas (as given by Ozaki et al., 2016); Si 2p3/2 at 107.1 eV in SiH4 gas (our estimate from the 107.3 eV that Ozaki et al., 2016 give for Si 2p, which we take for the doublet's centre). ", "known_errors": "Our lab check was on OH, water and small molecules on oxides, half of them on TiO₂. r²SCAN missed 14 measured shifts between two lines of one element in one sample by 0.30 eV on average, or 11% of their mean size (HSE06 by 0.31 eV and PBEsol by 0.29 eV), and by 1.1 at most, and had the right sign in 14 of the 14 of 0.2 eV or more. It missed 4 distances between lines of unlike elements by 0.34 eV on average, or 0.16% (HSE06 by 0.26 eV and PBEsol by 0.53 eV), and by 0.5 at most. That met our own marks. It had no case like this one, with such a species on this sort of substrate, so these values' errors may be larger. The scale of Al is set in a metallic crystal, and carries over to other materials less well. On such scales r²SCAN's binding energies of gases were off from measurements by -0.1 to +0.1 eV for Sn, -1.2 to -0.3 eV for Ti, -1.1 to -0.3 eV for Cr, +0.3 to +0.4 eV for Fe and +0.2 to +0.9 eV for Co (at most 0.3%), and no other element was tested. A distance between such a line and another element's has that error too, and shifts between like compounds should be surer. On the molecules by which we chose the PAW files, r²SCAN's shifts differed on average from those of all-electron PySCF, whose whole core relaxes, by 0.15 eV for Al (6%; 6 molecules; 0.09 eV in the final-state part alone), 0.09 eV for Cl (3%; 7 molecules; 0.03 eV in the final-state part alone), 0.03 eV for O (2%; 8 molecules; 0.05 eV in the final-state part alone) and 0.18 eV for Si (7%; 6 molecules; 0.11 eV in the final-state part alone). In tests on a few insulators and semiconductors, a line moved by 0.03 eV on average and 0.16 at most with the holes twice as far apart, at the same coverage (21 holes, in PBEsol); by 0.03 eV on average and 0.10 at most with a thicker slab (9 holes, in PBEsol); by 0.01 eV on average and 0.08 at most with a finer k-mesh (15 holes, in PBEsol); by 0.03 eV on average and 0.13 at most with a cutoff of 600 eV and exact projectors (9 holes, in r²SCAN). Between our thin slabs of one compound, the distance of the substrate's own lines from each other varies by up to about 0.4 eV (0.7 in SrTiO₃). No shift of a surface species from a free molecule was checked against measurements, and such a one also has the error of the face's vacuum level. The lines are for this coverage, and include the field of the species in the other cells. In three PBEsol tests outside metals, a quarter of the coverage moved a line by 0.14 to 0.37 eV, or 14 to 27% of the species' change to the vacuum level. A line also depends on its structure: bonds 0.02 Å shorter moved one molecule's Hf 4f by 0.22 eV.", "substrate": {"about": "Its own lines are of a hole on one atom near the clean slab's middle, which is only 5 Å under its outermost atoms, moved by their initial-state shifts to the mean of that element's atoms there.", "binding_energy_eV": {"Si 2p3/2": {"r²SCAN": 109.51, "HSE06": 109.57, "PBEsol": 109.25}, "O 1s": {"r²SCAN": 538.8, "HSE06": 538.8, "PBEsol": 538.77}}, "standard_deviation_of_those_atoms'_levels_in_r²SCAN_eV": {"Si": 0.17, "O": 0.17}, "electronic_permittivity_in_the_slab's_middle_in_r²SCAN": 2.3, "change_of_the_vacuum_level_from_the_clean_face's_in_r²SCAN_eV": 0.76}, "lines": [{"line": "Al 2p3/2", "atom": "Al1", "which_is": "Al in AlCl3, bonded to 3 Cl, and to O of the surface", "atoms_like_it_with_itself": 1, "bond_lengths_ang": {"Cl": [2.1, 2.1, 2.1], "surface O": [1.97]}, "height_over_the_clean_face's_outermost_heavy_atom_ang": 1.3, "binding_energy_eV": {"r²SCAN": 81.01, "HSE06": 80.99, "PBEsol": 80.73}, "shifts": [{"from": "free AlCl3's Al bonded to 3 Cl", "eV": {"r²SCAN": -1.63, "HSE06": -1.65, "PBEsol": -1.68}, "initial-state_part_in_r²SCAN_eV": -0.94, "final-state_part_in_r²SCAN_eV": -0.69}], "in_r²SCAN": {"bader_charge_without_and_with_the_hole_e": [2.4, 2.62], "species'_gain_of_bader_electrons_with_the_hole": 0.12, "correction_for_the_hole's_images_already_included_eV": 2.5}}, {"line": "Cl 2p3/2", "atom": "Cl2", "which_is": "Cl in AlCl3, bonded to Al", "atoms_like_it_with_itself": 3, "bond_lengths_ang": {"Al": [2.1]}, "height_over_the_clean_face's_outermost_heavy_atom_ang": 1.0, "binding_energy_eV": {"r²SCAN": 204.77, "HSE06": 204.76, "PBEsol": 204.75}, "shifts": [{"from": "free AlCl3's Cl bonded to Al", "eV": {"r²SCAN": -1.66, "HSE06": -1.67, "PBEsol": -1.69}, "initial-state_part_in_r²SCAN_eV": -0.94, "final-state_part_in_r²SCAN_eV": -0.72}], "in_r²SCAN": {"bader_charge_without_and_with_the_hole_e": [-0.79, 0.03], "species'_gain_of_bader_electrons_with_the_hole": 0.06, "range_of_the_like_atoms'_initial-state_shifts_from_this_one_eV": [-0.11, 0.05], "correction_for_the_hole's_images_already_included_eV": 2.47}}, {"line": "O 1s", "atom": "O3", "which_is": "surface O bonded to 2 Si, and to Al of the species", "atoms_like_it_with_itself": 1, "bond_lengths_ang": {"Si": [1.68, 1.7], "species Al": [1.97]}, "height_over_the_clean_face's_outermost_heavy_atom_ang": -0.6, "binding_energy_eV": {"r²SCAN": 539.96, "HSE06": 539.97, "PBEsol": 539.86}, "shifts": [{"from": "the substrate's own line", "eV": {"r²SCAN": 1.16, "HSE06": 1.17, "PBEsol": 1.09}, "initial-state_part_in_r²SCAN_eV": 1.32, "final-state_part_in_r²SCAN_eV": -0.16}], "in_r²SCAN": {"bader_charge_without_and_with_the_hole_e": [-1.66, -0.97], "correction_for_the_hole's_images_already_included_eV": 2.32}}], "agreement_of_the_functionals": {"shifts_whose_sign_they_agree_on": 3, "shifts_whose_sign_they_disagree_on": 0, "their_mean_span": "0.05 eV, or 4% of the shifts' mean size"}, "clean_face's_top_atoms'_binding_energies_in_r²SCAN_eV": ["O bonded to 2 Si, 2.7 Å deep: 538.83"], "structure": {"about": "In Å, with z along the outward normal. The atoms with lines are numbered, and the rest of the species and the slab's nearest atoms follow.", "cell_ang": [[12.048, 0.0, 0.0], [-0.184, 12.041, 0.0], [0.0, 0.0, 23.0]], "atoms": ["Al1 0.00 0.00 0.00", "Cl2 -0.29 2.06 -0.29", "O3 0.00 -0.54 -1.89", "Cl 1.93 -0.60 0.55", "Cl -1.62 -1.11 0.72", "Si -0.86 -1.87 -2.48", "Si 1.05 0.21 -2.99", "O 1.82 -1.09 -3.60", "O 0.03 1.03 -3.92", "F -0.42 -3.09 -1.61", "O -0.43 -2.13 -4.02", "O -2.43 -1.58 -2.44", "O 2.17 1.24 -2.50", "F -1.19 4.72 -1.60", "Si 1.09 -2.15 -4.61"]}, "run_times": ["the ground state of a slab in VASP, in PBEsol and then r²SCAN and then HSE06, with its answer to a field (99 atoms): 1,186 s on 16 vCPUs (AMD EPYC).", "a core hole of a slab in VASP, in PBEsol and then r²SCAN and then HSE06, 3 runs (99 atoms): 377 to 676 s each on 16 vCPUs (AMD EPYC, Intel Xeon)."]}